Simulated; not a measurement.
{"formula": "RbAcPdO3", "space_group": "C2/m", "property": "relaxed structure and formation energy", "method": {"name": "r²SCAN", "program": "dft", "known_error": "On oxides and halides in our tests, it missed measured formation enthalpies by 0.07 eV per atom and volumes by 1% on average."}, "notes": ["A learned potential took the relaxation's first steps, and DFT finished it. No distortion of lower symmetry was looked for, except any that an order of spins or orbitals brings, so the crystal may be unstable against one.", "The values with spin–orbit coupling rest on a further run, with no atom moved. All the others leave it out.", "The hull is built from a list of measured and predicted phases of these elements, in the same method. Most of those were relaxed by a learned potential and then loosely by DFT, which in a few left the potential's cell as it was.", "In our tests the cohesive energies of 22 transition metals missed by 0.4 eV per atom on average, and a compound carries its elements' errors in proportion.", "A label such as O1 counts that element's sites, in the structure's order.", "The formation energy is relative to bcc Rb, fcc Pd (ferromagnetic in r²SCAN, unlike the real metal; the moments lower that metal by about 10 meV per Pd atom), fcc Ac and O₂ molecules.", "Our list of phases has no other structure of this formula, so none was compared.", "Actinium has no stable isotope, so this crystal is radioactive."], "caution": "Some of these results are doubtful; see the notes after them.", "values": {"formation_energy_eV_per_atom": -2.129, "energy_above_hull_meV_per_atom": 0, "cohesive_energy_eV_per_atom": 4.94, "band_gap_eV": 0.51, "gap_is_direct": false, "least_direct_gap_eV": 1.08, "density_g_per_cm3": 7.26, "volume_Å3_per_atom": 17.8, "magnetic_order": "none", "formation_energy_with_spin_orbit_eV_per_atom": -2.129, "band_gap_with_spin_orbit_eV": 0.52, "least_direct_gap_with_spin_orbit_eV": 1.08, "dimensions_of_bonding": 3, "is_polar": false, "nearest_neighbours_Å": {"Pd–O": 2.04, "Ac–O": 2.51, "Rb–O": 2.9}, "neighbours": {"Rb": "7 O at 2.90 to 3.10 Å", "Pd": "4 O (2 at 2.04, 1 at 2.05 and 1 at 2.08 Å) [PdO₄ square]", "Ac": "7 O at 2.51 to 2.69 Å", "O1": "2 Pd at 2.04 Å (167° apart), 2 Ac at 2.51 and 2.55 Å and 2 Rb at 3.00 and 3.08 Å", "O2": "1 Pd at 2.08 Å, 3 Ac (1 at 2.51 and 2 at 2.69 Å) and 2 Rb at 3.10 Å", "O3": "1 Pd at 2.05 Å, 2 Ac at 2.57 Å and 3 Rb (1 at 2.90 and 2 at 3.03 Å)"}, "shortest_distances_of_other_pairs_Å": {"Pd–Ac": 3.35, "Rb–Pd": 3.47, "Pd–Pd": 3.54, "Rb–Rb": 3.68, "Rb–Ac": 3.83, "Ac–Ac": 3.95}, "lowest_mixture_of_other_formulas": [{"formula": "Ac4PdO7", "space_group": "C2/m", "share_of_atoms": 0.462, "formation_energy_eV_per_atom": -3.139, "structure_is_from": "Alexandria"}, {"formula": "Rb3Pd2O4", "space_group": "Cmcm", "share_of_atoms": 0.462, "formation_energy_eV_per_atom": -1.129, "structure_is_by_analogy": true}, {"formula": "RbAcO2", "space_group": "R-3m", "share_of_atoms": 0.051, "formation_energy_eV_per_atom": -2.748, "structure_is_by_analogy": true}, {"formula": "Pd", "share_of_atoms": 0.026}], "energy_above_that_mixture_meV_per_atom": -18}, "structure": {"cell": {"a": 13.871, "b": 4.051, "c": 7.907, "beta": 106.02}, "sites": [["Rb", "4i", 0.1381, 0, 0.0633], ["Pd", "4i", 0.4927, 0, 0.72], ["Ac", "4i", 0.1503, 0, 0.5848], ["O", "4i", 0.0072, 0, 0.3092], ["O", "4i", 0.3371, 0, 0.6315], ["O", "4i", 0.3538, 0, 0.2171]], "relaxed_in": "r²SCAN", "before_relaxation": {"source": "a calculated one from the Alexandria database", "space_group": "C2/m", "cell": {"a": 13.961, "b": 4.08, "c": 8.047, "beta": 105.62}, "sites": [["Rb", "4i", 0.1396, 0, 0.0636], ["Pd", "4i", 0.4922, 0, 0.7194], ["Ac", "4i", 0.1499, 0, 0.5829], ["O", "4i", 0.0075, 0, 0.315], ["O", "4i", 0.3356, 0, 0.6304], ["O", "4i", 0.3532, 0, 0.2204]]}}, "notes_on_the_results": {"notes": ["With a gap as narrow as this crystal's, r²SCAN can put the wrong valley lowest, as it does in Ge.", "Through its 4 O, Pd shares edges with 4 Ac, and corners with 2 Pd (Pd–O–Pd 167°) and 1 Ac. Through its 7 O, Ac shares edges with 4 Pd and 5 Ac, and a corner with 1 Pd. That count leaves out Rb.", "The relaxed crystal is itself among the listed phases, one from Alexandria.", "No moments survive from a start with parallel spins.", "The band gap is indirect, from a point near k = (0.05, 0.48, 0) to the zone-boundary point k = (1, 0, 0). The least direct gap lies at the zone-boundary point k = (1, 0, 0). Here k is in the reciprocal axes of the conventional cell.", "In our tests on compounds of Rh, Ir, Pd, Pt or Au with oxygen or a halogen, so narrow a gap in r²SCAN was typically 45 to 65% narrower than HSE06's, which may itself be too wide."]}, "run_times": {"relaxation_and_ground_state": ["The learned potential PET-MAD, first guess at the structure, which DFT may not use (12 atoms): 11 s on 4 vCPUs (AMD EPYC).", "r²SCAN single point, 3 runs (12 atoms): from 23 s (200 k-points) to 30 s (72 k-points) on 4 vCPUs, summing to 78 s.", "r²SCAN single point (12 atoms, 240 k-points): 13 s on 16 vCPUs (AMD EPYC).", "r²SCAN relaxation (12 atoms, 108 k-points, 8 steps): 38 s on 16 vCPUs (AMD EPYC).", "r²SCAN single point with band energies (12 atoms, 120 k-points, bands at 169 k-points): 13 s on 16 vCPUs (AMD EPYC).", "r²SCAN single point with band energies, 2 runs (12 atoms, 120 k-points): 49 s (bands at 15 k-points) and 54 s (bands at 35 k-points) on 4 vCPUs (Intel Xeon).", "r²SCAN+SOC single point with band energies (12 atoms, 72 k-points, bands at 12 k-points): 30 s on 16 vCPUs (AMD EPYC).", "Together these used 38 vCPU-minutes."]}}